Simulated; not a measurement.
{"formula": "C22H24CuN14O6", "space_group": "P-1", "property": "band gap", "method": {"name": "HSE06, without phonons or spin–orbit coupling", "program": "dft", "known_error": "In our tests on nine magnetic oxides of copper, HSE06's gap was always wider than the measured one, by 1.4 eV on average."}, "notes": ["The least direct gap is taken within one spin.", "Excitations within a partly filled d shell can absorb light far below this gap.", "Coordinates of k are in the reciprocal axes of the conventional cell.", "The remaining notes are on the crystal's structure and ground state.", "r²SCAN binds monovalent Cu in oxides too weakly against divalent Cu and the metal, by about 0.1 eV for each Cu atom in our test against measurement. So it makes Cu₂O unstable against CuO and Cu, though the real one is stable.", "r²SCAN+rVV10 can choose the wrong magnetic order, or give one to a crystal that really has none."], "caution": "The crystal's structure or ground state is in some doubt; see the notes after the results.", "structure": {"cell": {"a": 6.535, "b": 9.108, "c": 10.895, "alpha": 92.36, "beta": 100.63, "gamma": 96.59}, "sites": [["Cu", "1a", 0, 0, 0], ["C", "2i", 0.1649, 0.2867, 0.9172], ["C", "2i", 0.165, 0.309, 0.1127], ["C", "2i", 0.1918, 0.9753, 0.2389], ["C", "2i", 0.2384, 0.0047, 0.3785], ["C", "2i", 0.2422, 0.4292, 0.5166], ["C", "2i", 0.2526, 0.5794, 0.3754], ["C", "2i", 0.2725, 0.5483, 0.8882], ["C", "2i", 0.2896, 0.6174, 0.6939], ["C", "2i", 0.3284, 0.6909, 0.9426], ["C", "2i", 0.3458, 0.7657, 0.7346], ["C", "2i", 0.3652, 0.8008, 0.8618], ["O", "2i", 0.0156, 0.0123, 0.1818], ["O", "2i", 0.3165, 0.9215, 0.1813], ["O", "2i", 0.2925, 0.1238, 0.6857], ["N", "2i", 0.126, 0.2083, 0.0121], ["N", "2i", 0.2238, 0.4278, 0.9601], ["N", "2i", 0.2246, 0.4441, 0.0846], ["N", "2i", 0.2327, 0.4317, 0.3948], ["N", "2i", 0.2531, 0.5101, 0.7681], ["N", "2i", 0.2667, 0.5701, 0.5673], ["N", "2i", 0.2744, 0.6676, 0.477], ["H", "2i", 0.1045, 0.9623, 0.419], ["H", "2i", 0.1608, 0.2475, 0.8218], ["H", "2i", 0.1482, 0.2836, 0.2064], ["H", "2i", 0.2355, 0.3331, 0.5715], ["H", "2i", 0.2526, 0.6216, 0.2841], ["H", "2i", 0.2663, 0.1245, 0.4001], ["H", "2i", 0.2011, 0.0534, 0.7217], ["H", "2i", 0.3382, 0.7157, 0.0416], ["H", "2i", 0.3748, 0.9541, 0.4208], ["H", "2i", 0.3713, 0.8484, 0.6689], ["H", "2i", 0.4107, 0.9147, 0.8981], ["H", "2i", 0.4342, 0.1137, 0.7304]], "relaxed_in": "r²SCAN+rVV10", "starting_structure": "a measured one from the Crystallography Open Database"}, "values": {"band_gap_eV": 3.78, "gap_type": "indirect, but nearly direct", "valence_top_at": "zone-boundary point k = (0.5, −0.5, 0)", "conduction_bottom_at": "zone-boundary point k = (0, 0.5, 0)", "least_direct_gap_eV": 3.8, "least_direct_gap_at": "zone-boundary point k = (0.5, −0.5, 0)", "sizes_of_the_largest_moments_within_atomic_spheres_μB": {"Cu": 0.73}}, "ground_state": {"method": "r²SCAN+rVV10", "program": "dft", "energy_above_hull_meV_per_atom": 224, "band_gap_eV": 1.9, "magnetic_order": "ferromagnetic", "kind_of_order_is_decided_in_this_method": false}, "notes_on_the_results": {"notes": ["Both edges belong to the minority spin.", "The remaining notes are on the crystal's structure and ground state.", "Its volume ends 6% smaller than in the measured structure from which it began. The calculation leaves out thermal and zero-point expansion.", "The magnetic order is undecided, since the lowest states are too close to rank with confidence."]}, "run_times": {"this_property": ["HSE06 single point with band energies (67 atoms, 12 k-points, bands at 5 k-points, spin-polarised): 86 s on 32 vCPUs (Intel Xeon)."]}}